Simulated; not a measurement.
{"formula": "CsNH2SO3", "space_group": "P2_1/c", "property": "phonon spectrum", "method": {"name": "harmonic phonons by finite displacements in r²SCAN", "program": "The DFT code for the forces and phonopy 4.13 for the interpolation, with our own scripts for the force constants and sums", "known_error": "In our tests of r²SCAN on insulators without moments, the highest optical frequency at Γ, without any longitudinal shift, was typically 1.3% from the measured one (91 crystals) and the entropy at 298 K 1.2% (62), with nine in ten within about 6 and 4%, but one soft polar mode was 30% too low."}, "notes": ["The force constants are from frozen waves at 8 distinct wavevectors, on a superlattice that is at least 15 Å across.", "The LO–TO splitting is from Born charges and ε∞ found by perturbation theory with r²SCAN.", "The optical frequencies at Γ are without the shift of the longitudinal modes.", "The sums over the modes are given whether or not the crystal survives to each temperature, and leave out anharmonicity and thermal expansion.", "An instability between the calculated wavevectors could be missed, as could a weak one to a uniform strain.", "The Debye temperature is that of a Debye spectrum with the same mean frequency, and can lie far from the usual one, which rests on the sound waves.", "The dispersion's lines are in the reciprocal axes of the conventional cell, and run from Γ up to the wave that doubles the primitive cell. A point with * is interpolated, which is least sure for the lowest branches, and can make a real mode imaginary. At ζ = 0 the longitudinal modes have their shift for that direction. Only the lowest and the highest modes are listed, and … stands for the rest.", "Wavevectors q are in the reciprocal axes of the conventional cell.", "The remaining notes are on the crystal's structure and ground state.", "The gap in r²SCAN is typically 20 to 30% too narrow, by our tests."], "caution": "The crystal's structure or ground state is in some doubt; see the notes after the results.", "values": {"has_imaginary_modes": false, "highest_frequency_cm-1": 3443, "optical_frequencies_at_gamma_cm-1": [41, 44, 44, 44, 48, 48, 58, 60, 63, 68, 73, 76, 82, 83, 84, 88, 92, 95, 96, 104, 106, 106, 111, 115, 116, 123, 127, 132, 137, 149, 166, 167, 175, 388, 390, 393, 399, 402, 402, 403, 405, 535, 539, 540, 540, 549, 550, 554, 560, 560, 561, 570, 576, 579, 583, 583, 592, 784, 799, 799, 800, 945, 947, 968, 974, 1032, 1038, 1046, 1055, 1135, 1139, 1142, 1147, 1175, 1180, 1182, 1183, 1243, 1252, 1254, 1268, 1625, 1625, 1630, 1638, 3324, 3326, 3339, 3346, 3421, 3421, 3426, 3431], "highest_longitudinal_frequency_at_gamma_cm-1": 3443, "frequencies_at_zone_boundary_cm-1": {"q = (0, 0, 1/2)": [27, 27, 31, 31, 46, 46, 48, 48, 53, 53, 63, 63, 74, 74, 78, 78, 86, 86, 89, 89, 92, 92, 102, 102, 113, 113, 116, 116, 132, 132, 133, 133, 155, 155, 170, 170, 391, 391, 397, 397, 401, 401, 404, 404, 537, 537, 540, 540, 548, 548, 559, 559, 564, 564, 575, 575, 580, 580, 590, 590, 791, 791, 809, 809, 947, 947, 972, 972, 1039, 1039, 1053, 1053, 1135, 1135, 1149, 1149, 1178, 1178, 1187, 1187, 1243, 1243, 1265, 1265, 1626, 1626, 1635, 1635, 3334, 3334, 3340, 3340, 3421, 3421, 3430, 3430], "q = (1/2, 0, 0)": [27, 32, 36, 38, 47, 48, 50, 52, 54, 57, 59, 64, 65, 70, 76, 77, 82, 87, 91, 94, 94, 100, 104, 107, 110, 114, 116, 118, 121, 126, 136, 138, 150, 166, 167, 175, 389, 390, 393, 399, 401, 402, 406, 406, 535, 540, 542, 545, 546, 552, 555, 561, 562, 566, 569, 575, 580, 581, 583, 589, 786, 796, 798, 803, 945, 947, 968, 974, 1032, 1038, 1048, 1054, 1133, 1142, 1145, 1149, 1180, 1180, 1180, 1192, 1252, 1258, 1264, 1275, 1625, 1627, 1630, 1637, 3324, 3327, 3339, 3347, 3421, 3421, 3426, 3436], "q = (0, 1/2, 0)": [29, 29, 37, 37, 51, 51, 53, 53, 60, 60, 65, 65, 70, 70, 78, 78, 82, 82, 91, 91, 99, 99, 105, 105, 111, 111, 113, 113, 125, 125, 143, 143, 154, 154, 171, 171, 388, 388, 398, 398, 400, 400, 405, 405, 536, 536, 540, 540, 551, 551, 559, 559, 562, 562, 568, 568, 581, 581, 592, 592, 790, 790, 808, 808, 959, 959, 959, 959, 1034, 1034, 1055, 1055, 1141, 1141, 1147, 1147, 1172, 1172, 1198, 1198, 1250, 1250, 1270, 1270, 1625, 1625, 1634, 1634, 3325, 3325, 3343, 3343, 3423, 3423, 3428, 3428], "q = (1/2, 0, 1/2)": [31, 31, 37, 37, 46, 46, 51, 51, 57, 57, 61, 61, 67, 67, 78, 78, 87, 87, 91, 91, 97, 97, 104, 104, 109, 109, 119, 119, 131, 131, 136, 136, 156, 156, 167, 167, 391, 391, 396, 396, 402, 402, 406, 406, 537, 537, 545, 545, 548, 548, 558, 558, 563, 563, 573, 573, 580, 580, 588, 588, 794, 794, 802, 802, 946, 946, 972, 972, 1041, 1041, 1047, 1047, 1139, 1139, 1145, 1145, 1179, 1179, 1188, 1188, 1253, 1253, 1268, 1268, 1626, 1626, 1634, 1634, 3333, 3333, 3338, 3338, 3421, 3421, 3433, 3433], "q = (1/2, 1/2, 0)": [37, 37, 48, 48, 52, 52, 52, 52, 56, 56, 64, 64, 71, 71, 78, 78, 83, 83, 91, 91, 94, 94, 104, 104, 110, 110, 116, 116, 125, 125, 142, 142, 154, 154, 171, 171, 389, 389, 398, 398, 399, 399, 405, 405, 536, 536, 544, 544, 552, 552, 558, 558, 562, 562, 570, 570, 580, 580, 589, 589, 791, 791, 803, 803, 958, 958, 959, 959, 1034, 1034, 1053, 1053, 1137, 1137, 1148, 1148, 1172, 1172, 1196, 1196, 1248, 1248, 1278, 1278, 1625, 1625, 1634, 1634, 3325, 3325, 3343, 3343, 3423, 3423, 3428, 3428], "q = (0, 1/2, 1/2)": [41, 41, 44, 44, 46, 46, 49, 49, 64, 64, 65, 65, 67, 67, 81, 81, 83, 83, 85, 85, 94, 94, 104, 104, 111, 111, 116, 116, 132, 132, 133, 133, 160, 160, 168, 168, 391, 391, 395, 395, 402, 402, 402, 402, 536, 536, 540, 540, 552, 552, 558, 558, 566, 566, 567, 567, 582, 582, 593, 593, 793, 793, 806, 806, 958, 958, 960, 960, 1040, 1040, 1051, 1051, 1137, 1137, 1147, 1147, 1177, 1177, 1197, 1197, 1253, 1253, 1259, 1259, 1627, 1627, 1633, 1633, 3334, 3334, 3336, 3336, 3425, 3425, 3426, 3426], "q = (1/2, 1/2, 1/2)": [42, 42, 43, 43, 47, 47, 55, 55, 60, 60, 68, 68, 69, 69, 75, 75, 88, 88, 89, 89, 92, 92, 104, 104, 111, 111, 116, 116, 132, 132, 136, 136, 159, 159, 165, 165, 391, 391, 395, 395, 401, 401, 403, 403, 536, 536, 545, 545, 553, 553, 556, 556, 566, 566, 566, 566, 582, 582, 590, 590, 797, 797, 801, 801, 958, 958, 960, 960, 1040, 1040, 1048, 1048, 1142, 1142, 1144, 1144, 1170, 1170, 1202, 1202, 1250, 1250, 1268, 1268, 1627, 1627, 1632, 1632, 3334, 3334, 3336, 3336, 3425, 3425, 3426, 3426]}, "dispersion_cm-1": {"(ζ, 0, 0)": {"ζ = 0": [0, 0, 0, 41, 44, 44, 44, 48, 48, 58, 60, 63, 68, 73, 76, 83, 84, "…", 3346, 3421, 3421, 3426, 3437], "ζ = 1/4*": [18, 18, 35, 41, 41, 44, 45, 52, 54, 56, 59, 62, 66, 72, 75, 80, "…", 3346, 3421, 3421, 3426, 3436], "ζ = 1/2": [27, 32, 36, 38, 47, 47, 50, 52, 54, 57, 59, 64, 65, 70, 76, "…", 3347, 3421, 3421, 3426, 3436]}, "(0, ζ, 0)": {"ζ = 0": [0, 0, 0, 41, 44, 44, 44, 48, 48, 58, 60, 63, 68, 73, 77, 81, 83, "…", 3347, 3421, 3425, 3426, 3431], "ζ = 1/4*": [15, 19, 35, 40, 46, 46, 53, 54, 54, 55, 58, 62, 68, 71, 78, "…", 3346, 3421, 3425, 3426, 3430], "ζ = 1/2": [29, 29, 37, 37, 51, 51, 53, 53, 60, 60, 65, 65, 70, 70, 77, 77, 82, 82, 91, 91, 99, 99, 105, 105, 111, 111, 113, 113, 125, 125, "…", 1634, 1634, 3325, 3325, 3343, 3343, 3423, 3423, 3428, 3428]}, "(0, 0, ζ)": {"ζ = 0": [0, 0, 0, 41, 44, 44, 44, 48, 48, 58, 60, 63, 73, 76, 79, 83, 84, "…", 3346, 3421, 3421, 3426, 3433], "ζ = 1/4*": [15, 18, 28, 39, 40, 44, 45, 49, 50, 58, 62, 63, 72, 75, 79, "…", 3344, 3421, 3421, 3427, 3432], "ζ = 1/2": [27, 27, 31, 31, 46, 46, 48, 48, 53, 53, 63, 63, 74, 74, 78, 78, 86, 86, 89, 89, 92, 92, 102, 102, 113, 113, 116, 116, 132, 132, "…", 1635, 1635, 3334, 3334, 3340, 3340, 3421, 3421, 3430, 3430]}}, "density_of_states": {"bin_width_cm-1": 200, "percent_of_modes": [38, 4, 21, 2, 6, 12, 4, 0, 4, 0, 0, 0, 0, 0, 0, 0, 4, 4]}, "mean_frequency_cm-1": 776, "mean_frequency_by_element_cm-1": {"Cs": 58, "N": 605, "H": 1730, "S": 654, "O": 478}, "debye_temperature_of_the_mean_frequency_K": 1490, "widest_gap_cm-1": 1686, "branch_groups": [{"branches": 36, "range_cm-1": [0, 182], "kinetic_energy_percent": {"O": 42, "Cs": 33, "N": 12, "S": 11}}, {"branches": 8, "range_cm-1": [388, 410], "kinetic_energy_percent": {"O": 56, "N": 27, "H": 16}}, {"branches": 16, "range_cm-1": [535, 595], "kinetic_energy_percent": {"O": 50, "H": 24, "S": 14, "N": 11}}, {"branches": 4, "range_cm-1": [784, 817], "kinetic_energy_percent": {"N": 50, "S": 29, "O": 13}}, {"branches": 4, "range_cm-1": [945, 974], "kinetic_energy_percent": {"H": 75, "N": 13, "O": 10}}, {"branches": 4, "range_cm-1": [1032, 1061], "kinetic_energy_percent": {"O": 76, "S": 20}}, {"branches": 4, "range_cm-1": [1133, 1152], "kinetic_energy_percent": {"H": 54, "O": 30, "S": 11}}, {"branches": 4, "range_cm-1": [1170, 1202], "kinetic_energy_percent": {"O": 50, "S": 40}}, {"branches": 4, "range_cm-1": [1240, 1282], "kinetic_energy_percent": {"S": 39, "O": 32, "H": 26}}, {"branches": 4, "range_cm-1": [1625, 1638], "kinetic_energy_percent": {"H": 92}}, {"branches": 4, "range_cm-1": [3324, 3347], "kinetic_energy_percent": {"H": 95}}, {"branches": 4, "range_cm-1": [3421, 3443], "kinetic_energy_percent": {"H": 92}}], "zero_point_energy_meV_per_atom": 144.4, "vibrational_free_energy_meV_per_atom": {"50 K": 144, "100 K": 140, "200 K": 128, "298 K": 109, "600 K": 26, "1000 K": -131}, "vibrational_entropy_J_per_K_mol_atoms": {"50 K": 3.8, "100 K": 8.7, "200 K": 15.4, "298 K": 20.6, "600 K": 32.2, "1000 K": 42.5}, "isochoric_heat_capacity_J_per_K_mol_atoms": {"50 K": 5.6, "100 K": 8.3, "200 K": 11.5, "298 K": 14.1, "600 K": 18.9, "1000 K": 21.5}, "isochoric_specific_heat_at_298_K_J_per_g_K": 0.494, "mean_on_site_force_constant_N_per_m": {"Cs": 32, "N": 695, "H": 259, "S": 1219, "O": 363}, "rms_displacement_along_one_axis_at_298_K_Å": {"Cs": 0.158, "N": 0.158, "H": 0.202, "S": 0.137, "O": 0.175}, "rms_displacement_along_one_axis_at_0_K_Å": {"Cs": 0.05, "N": 0.073, "H": 0.138, "S": 0.053, "O": 0.076}, "rms_displacement_by_axis_at_298_K_Å": {"Cs": {"a": 0.15, "b": 0.149, "c": 0.173}, "N": {"a": 0.166, "b": 0.161, "c": 0.146}, "H": {"a": 0.205, "b": 0.217, "c": 0.183}, "S": {"a": 0.131, "b": 0.137, "c": 0.141}, "O": {"a": 0.168, "b": 0.175, "c": 0.18}}}, "structure": {"cell": {"a": 8.231, "b": 7.61, "c": 8.431, "beta": 116.14}, "sites": [["Cs", "4e", 0.1846, 0.1449, 0.4433], ["N", "4e", 0.3573, 0.5325, 0.6443], ["H", "4e", 0.3663, 0.6084, 0.7481], ["H", "4e", 0.4841, 0.0104, 0.1693], ["S", "4e", 0.277, 0.6509, 0.4605], ["O", "4e", 0.105, 0.7209, 0.4431], ["O", "4e", 0.2581, 0.525, 0.3218], ["O", "4e", 0.4064, 0.7089, 0.9764]], "relaxed_in": "r²SCAN", "starting_structure": "a measured one from the Crystallography Open Database"}, "ground_state": {"method": "r²SCAN", "program": "dft", "energy_above_hull_meV_per_atom": 60, "magnetic_order": "none"}, "notes_on_the_results": {"notes": ["The zone's boundary is listed only where a wave doubles the cell. The softest mode there has 62% of its kinetic energy on Cs, 21% on O and 12% on S, and moves the atoms mostly along b.", "The remaining notes are on the crystal's structure and ground state.", "Learned potentials relaxed some other structures of this formula and put them higher, and DFT didn't calculate them, so one may still be lower."]}, "run_times": {"this_property": ["r²SCAN single point (32 atoms, 32 k-points): 25 s on 4 vCPUs (AMD EPYC).", "r²SCAN single point, 218 runs: from 6 s (32 atoms, 32 k-points) to 25 s (64 atoms, 16 k-points) on 16 vCPUs (AMD EPYC), summing to 62 min.", "r²SCAN DFPT permittivity and Born charges with their ground state (32 atoms, 3×3×3 k-mesh, further k-points of its own for the field's response): 16 s on 16 vCPUs (AMD EPYC).", "phonopy, phonon spectrum and thermal properties from given force constants (32 atoms): 8 s on 4 vCPUs (AMD EPYC).", "phonopy, phonon density of states from given force constants (32 atoms): 3 s on 4 vCPUs (AMD EPYC).", "phonopy, phonon dispersion from given force constants (32 atoms): 2 s on 4 vCPUs (AMD EPYC).", "Together these used 17 vCPU-hours."]}}